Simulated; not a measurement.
{"subject": "Segregation of Al in place of Ru to the coincidence interface of RuAl(110) with Ta-terminated WC-type TaN(0001)", "series": ["Guests in place of Ru at the coincidence interface of RuAl(110) with Ta-terminated WC-type TaN(0001), in which the guest changes", "Al in place of Ru at the interfaces of RuAl (CsCl type), in which the other material or the faces that meet changes"], "method": "Plane-wave PAW r²SCAN, at a cutoff of 510 eV, with no spin–orbit coupling, zero-point energy or entropy. The periodic cell has 284 sites and one guest for every 1.51 nm² of the interface, 10.3 Å from its images. Its size is fixed, and its second interface, whose atoms are held, is 13.0 Å away across the RuAl. The learned potential PET-MAD proposed forms at the interface from 58 starts. r²SCAN relaxed 9 of those forms, mostly the likeliest to be lowest. The perfect crystal, in a cell of 128 sites, was searched likewise. A guest beside a vacancy wasn't tried, and a large one may lie lower there. Nor was it tried on the sites of the TaN or inside that, where it may lie lower. Relaxations ran to 0.015 eV/Å, looser than the program's default, on 3 k-points with a Gaussian smearing of 0.25 eV. Each energy is a single point on 18 k-points, at a smearing of 0.15 eV, with a search for lower electronic states, extrapolated to no smearing. In those the program solves a few k-points and interpolates to the rest, which isn't its default, and the search's trials take a coarser mesh. The other cells' meshes are about as dense. The other methods are such single points on r²SCAN's lowest structures, scaled to their own volume of RuAl: PBEsol (480 eV, lengths × 0.9975) and RPBE (480 eV, lengths × 1.0131). Neighbours are an element's atoms up to 1.25 times as far as its nearest. A segregation energy is a form's energy less that of the guest's lowest form in the perfect crystal, so a negative one means that the interface binds it. The perfect crystal's lowest form was also relaxed in r²SCAN in a cell of 432 sites. That changes its lowest energy by -0.13 eV in r²SCAN, and the segregation energies count from there. PBEsol and RPBE take r²SCAN's change. Whether the guest would dissolve or precipitate isn't tested.", "known_errors": "In our tests on 6 cases at interfaces, twice the area moved the lowest segregation energy by 0.04 eV on average (8% of the mean size, and at most 0.11 eV), and the change in the work of separation by 0.07 eV on average (8% of the mean size, and at most 0.18 eV). Harder searches on other potentials found a form over 0.05 eV lower, in the bulk or at the interface, in none of 20 random cases, and on the faces in 4 of 20. None of those tests had a compound wire or SiO2. ", "lab_check": "Too few measurements could be compared to pass or fail our segregation energies at interfaces. Against the only one, a loosely measured enthalpy at Al's interface with Al₂O₃, r²SCAN bound the guest too weakly, by 57% of the measured size.", "clean_interface": {"method": "r²SCAN", "surface_cells_of_wire_and_partner": [6, 10], "angle_between_their_shortest_lattice_vectors_deg": 24.7, "wire_strain_percent": 0, "partner_principal_strains_percent": [1.6, -0.5], "wire_thickness_A": 13.0, "partner_thickness_A": 11.1, "wire_atoms_in_a_full_layer": 24, "wire_atoms_added_at_the_interface": 0, "wires_outer_layers": [{"atoms": 24, "spacing_from_the_partners_first_layer_A": 2.37}], "pairs_across_the_interface": {"Al-N": {"shortest_A": 3.94}, "Al-Ta": {"shortest_A": 2.65, "within_3.49_A": {"pairs_per_nm2": 17.2, "mean_A": 2.93}}, "Ru-N": {"shortest_A": 3.7}, "Ru-Ta": {"shortest_A": 2.45, "within_3.79_A": {"pairs_per_nm2": 31.8, "mean_A": 3.04}}}, "work_of_separation_J_m2": 5.07, "work_of_parting_one_layer_within_the_wire_J_m2": 4.23, "found_by": "learned potentials' searches over translations and the number of the wire's formula units, with the lowest forms relaxed in r²SCAN. The orientation and termination were chosen, and the interface was kept sharp."}, "in_the_perfect_crystal": [{"form": "in place of Ru", "r²SCAN": {"site_without_the_guest": {"neighbours": "8 Al at a mean 2.58 Å and 6 Ru at a mean 2.98 Å", "Voronoi_volume_A3": 13.3}, "guest_to_neighbours_A": {"Al": [2.72, 2.72, 2.72, 2.72, 2.72, 2.72, 2.72, 2.72], "Ru": [2.88, 2.88, 2.88, 2.88, 2.88, 2.88]}, "guest_Voronoi_volume_A3": 14.4, "largest_move_of_the_host_A": 0.14, "guest_Bader_charge_e": 0.66}}], "at_the_interface": [{"form": "in place of Ru, 3.3 Å from the plane", "such_places_per_nm2": 1.32, "r²SCAN": {"site_without_the_guest": {"neighbours": "8 Al at a mean 2.59 Å and 6 Ru at a mean 3.01 Å", "Voronoi_volume_A3": 13.4}, "guest_to_neighbours_A": {"Al": [2.67, 2.69, 2.71, 2.72, 2.73, 2.73, 2.75, 2.84], "Ru": [2.76, 2.76, 2.8, 2.87, 3.0, 3.21]}, "guest_Voronoi_volume_A3": 14.4, "largest_move_of_the_host_A": 0.21, "guest_Bader_charge_e": 0.99, "segregation_energy_eV": 0.22}}, {"form": "in place of Ru, 3.3 Å from the plane", "such_places_per_nm2": 1.32, "r²SCAN": {"site_without_the_guest": {"neighbours": "8 Al at a mean 2.59 Å and 6 Ru at a mean 3.02 Å", "Voronoi_volume_A3": 13.4}, "guest_to_neighbours_A": {"Al": [2.68, 2.7, 2.71, 2.71, 2.72, 2.74, 2.76, 2.83], "Ru": [2.75, 2.78, 2.79, 2.9, 2.99, 3.24]}, "guest_Voronoi_volume_A3": 14.5, "largest_move_of_the_host_A": 0.19, "guest_Bader_charge_e": 0.96, "segregation_energy_eV": 0.27}}, {"form": "in place of Ru, 1.0 Å from the plane", "such_places_per_nm2": 1.32, "r²SCAN": {"site_without_the_guest": {"neighbours": "6 Al at a mean 2.67 Å, 3 Ta at a mean 2.85 Å and 4 Ru at a mean 3.01 Å", "Voronoi_volume_A3": 14.7}, "guest_to_neighbours_A": {"Ru": [2.56, 2.79, 2.98, 3.03], "Al": [2.65, 2.69, 2.72, 2.73, 2.82, 2.83], "Ta": [2.79, 2.84, 3.23]}, "guest_Voronoi_volume_A3": 15.2, "largest_move_of_the_host_A": 0.24, "guest_Bader_charge_e": 1.21, "segregation_energy_eV": 0.3}}, {"form": "in place of Ru, 3.4 Å from the plane", "such_places_per_nm2": 1.32, "r²SCAN": {"site_without_the_guest": {"neighbours": "8 Al at a mean 2.56 Å and 6 Ru at a mean 3.02 Å", "Voronoi_volume_A3": 13.1}, "guest_to_neighbours_A": {"Al": [2.62, 2.64, 2.65, 2.69, 2.7, 2.7, 2.75, 2.8], "Ru": [2.68, 2.71, 2.71, 2.99, 3.23, 3.3]}, "guest_Voronoi_volume_A3": 14.0, "largest_move_of_the_host_A": 0.19, "guest_Bader_charge_e": 1.14, "segregation_energy_eV": 0.39}}, {"form": "in place of Ru, 1.0 Å from the plane", "such_places_per_nm2": 1.32, "r²SCAN": {"site_without_the_guest": {"neighbours": "3 Ta at a mean 2.82 Å, 6 Al at a mean 2.66 Å and 4 Ru at a mean 3.01 Å", "Voronoi_volume_A3": 14.6}, "guest_to_neighbours_A": {"Ru": [2.62, 2.78, 2.91, 3.04], "Al": [2.63, 2.69, 2.7, 2.71, 2.79, 2.84], "Ta": [2.78, 2.91, 3.16]}, "guest_Voronoi_volume_A3": 15.1, "largest_move_of_the_host_A": 0.21, "guest_Bader_charge_e": 1.09, "segregation_energy_eV": 0.59}}, {"form": "in place of Ru, 1.0 Å from the plane", "such_places_per_nm2": 1.32, "r²SCAN": {"site_without_the_guest": {"neighbours": "6 Al at a mean 2.65 Å, 2 Ta at a mean 2.67 Å and 4 Ru at a mean 3.02 Å", "Voronoi_volume_A3": 14.6}, "guest_to_neighbours_A": {"Al": [2.66, 2.68, 2.72, 2.75, 2.75, 2.75], "Ru": [2.69, 2.75, 2.95, 3.07], "Ta": [2.8, 2.84, 3.4, 3.45]}, "guest_Voronoi_volume_A3": 15.2, "largest_move_of_the_host_A": 0.17, "guest_Bader_charge_e": 1.13, "segregation_energy_eV": 0.66}}, {"form": "in place of Ru, 1.1 Å from the plane (the roomiest site)", "such_places_per_nm2": 1.32, "r²SCAN": {"site_without_the_guest": {"neighbours": "2 Ta at a mean 2.75 Å, 6 Al at a mean 2.64 Å and 4 Ru at a mean 3.07 Å", "Voronoi_volume_A3": 14.8}, "guest_to_neighbours_A": {"Al": [2.58, 2.6, 2.66, 2.73, 2.74, 2.91], "Ru": [2.63, 2.72, 3.11], "Ta": [2.66, 3.01]}, "guest_Voronoi_volume_A3": 15.3, "largest_move_of_the_host_A": 0.17, "guest_Bader_charge_e": 1.09, "segregation_energy_eV": 0.68}}, {"form": "in place of Ru, 3.3 Å from the plane (the tightest site)", "such_places_per_nm2": 1.32, "r²SCAN": {"site_without_the_guest": {"neighbours": "8 Al at a mean 2.55 Å and 6 Ru at a mean 3.03 Å", "Voronoi_volume_A3": 13.0}, "guest_to_neighbours_A": {"Al": [2.59, 2.61, 2.63, 2.65, 2.71, 2.72, 2.73, 2.74], "Ru": [2.66, 2.73, 2.8, 2.97, 3.28, 3.28]}, "guest_Voronoi_volume_A3": 13.9, "largest_move_of_the_host_A": 0.2, "guest_Bader_charge_e": 1.06, "segregation_energy_eV": 0.81}}], "lowest_form": {"segregation_energy_eV": {"r²SCAN": 0.22, "PBEsol": 0.11, "RPBE": 0.16}, "agreement": "The methods agree on the sign. In r²SCAN, PBEsol and RPBE the guest prefers the bulk. They span 0.11 eV, or 50% of the largest."}, "cohesion": {"method": "The cell is parted between its two materials by 13 Å of vacuum, with a dipole correction, and relaxed. The change in the work of separation is the guest's energy on the faces less that in its lowest form at the interface (Rice and Wang's measure), so a positive one strengthens it and a negative one embrittles it. This is ideal brittle parting, with no plasticity, and it matters only as far as the guest gathers there. r²SCAN relaxed 2 of the potential's forms on the faces. The two materials stay joined at the cell's second interface.", "lab_check": "This sort missed its lab check, of the sign of a guest's effect on adhesion. With the guest in the lowest form that counted on either face, r²SCAN (in some cases r²SCAN+rVV10) had the right sign in 12 of 13 cases where it lowers a measured adhesion, and in 6 of 11 where it raises one (3 of 11 before we found values on oxides' faces unsound, and stopped counting them). With the guest kept on the wire's face those were 9 of 13 and 9 of 11. Most of the measurements are loose, and a bare face can be far more reactive than a real one.", "doubts": ["Some of these results are doubtful; see the notes after them."], "with_the_guest_on_the_face_of_the_wire": {"form": "in place of Ru, in the outermost plane of the face of RuAl", "r²SCAN": {"site_without_the_guest": {"neighbours": "6 Al at a mean 2.58 Å and 4 Ru at a mean 2.98 Å"}, "guest_to_neighbours_A": {"Al": [2.69, 2.69, 2.74, 2.75, 2.75, 2.75], "Ru": [2.76, 2.76, 2.99, 3.01]}, "largest_move_of_the_host_A": 0.22, "guest_Bader_charge_e": 0.66, "change_in_work_function_eV": -0.02, "segregation_energy_eV": -1.04}, "change_in_work_of_separation_eV_per_guest": {"r²SCAN": -1.25, "PBEsol": -1.3, "RPBE": -1.15}, "at_this_coverage": {"r²SCAN": {"J_m2": -0.13, "percent_of_the_clean_work": -2.6}}, "agreement": "The methods agree on the sign. In r²SCAN, PBEsol and RPBE it lowers the work of this parting, which may not be the easiest. They span 0.15 eV, or 12% of the largest."}, "with_the_guest_on_the_face_of_the_other_material": "No form there counted, so there's no value, though that parting may be the easier one.", "notes_on_the_results": {"doubts": ["In r²SCAN, on the faces, the cell without the guest is magnetic, which may be an artefact.", "The clean RuAl parts more easily within itself, so this isn't where the joint would break, and its own atoms may also gain by staying on the other face."]}}, "structure": {"about": "The lowest form at the interface, relaxed in r²SCAN, in Å, from the guest outwards. The interface is normal to z.", "cell": [[5.965, 8.436, 0.0], [-11.931, 8.436, 0.0], [0.605, -0.431, 24.019]], "atoms": "Al 0.00 0.00 0.00; Al 1.54 0.01 -2.19; Al -1.62 -2.14 0.14; Al -1.66 0.00 -2.15; Al 1.51 2.25 0.17; Al 1.58 -2.22 0.06; Al -1.64 2.18 0.14; Al -1.62 0.08 2.22; Ru -0.05 2.01 -1.88; Ru -0.06 -2.00 -1.90; Ru 2.80 0.03 0.09; Al 1.65 0.21 2.30; Ru 0.13 -1.83 2.20; Ru -2.99 0.01 0.12; Ru 0.01 2.13 2.40; Ru 2.92 2.13 -1.99; Ru -0.05 0.02 -4.14; Ru 2.95 -2.10 -2.03; Ru -0.05 -4.17 0.07; Ru -3.06 -2.10 -1.99; Ru -0.09 4.21 0.15; Ru -3.06 2.10 -2.02; Ru -2.95 -2.10 2.42; Ru 3.00 -2.09 2.38; Ru 3.17 2.26 2.31; Ru -3.32 2.04 2.30; Ta -0.18 0.57 4.60; Al 1.42 -2.10 -4.07; Al -1.40 -4.04 2.17; Al 1.45 -4.16 1.94; Al 1.44 2.12 -4.09; Al 4.44 0.05 1.91; Al -1.54 -2.09 -4.09; Al -1.54 2.11 -4.10; Al 4.41 0.02 -2.06; Al 1.41 4.21 -2.00; Al 1.44 -4.20 -2.05; Al 4.42 -2.08 0.08; Al -1.69 4.06 2.17; Al -1.54 -4.19 -2.04; Al -1.54 4.18 -2.05; Al 4.47 2.13 0.05; Al -4.54 -0.01 -2.08; Al 1.46 4.29 2.13; Al -4.55 -2.13 0.13; Al -4.61 2.09 0.03; Al -4.63 -0.18 2.17; Ru 2.96 0.00 -4.20; Ru -3.01 -4.18 0.12; Ta -0.54 -2.39 4.57; Ru 2.99 -4.26 0.04; Ru -3.07 0.01 -4.21; Ru -3.08 4.21 0.06; Ta 2.17 -1.17 4.62; Ta -2.85 -0.60 4.62; Ta 2.43 1.83 4.62; Ta -2.44 2.36 4.59; Ta 0.13 3.61 4.59; Ru -0.05 -4.21 -4.15; Ru -0.05 4.21 -4.15; Ru 5.93 0.00 0.02; Ru -6.02 -0.05 0.07; N 0.50 -0.97 6.07; Al 4.42 2.12 -4.07; Ta 1.93 -4.05 4.56; N -1.83 0.77 6.08; Al -1.48 0.01 -6.23; Al 4.42 -2.14 -4.15; Al 1.44 0.03 -6.26; N 0.80 2.01 6.07; Al 1.44 -6.30 0.08; Al 4.41 -4.23 -2.12; Al -4.54 -2.11 -4.11; Al 4.43 -4.22 2.14; Al -1.62 6.31 0.03; Al -4.54 2.10 -4.18; Al -4.55 4.20 -2.09; Al -4.63 4.20 1.90; Ru -0.01 -2.11 -6.20; Ru -0.05 2.14 -6.23; Ru 2.93 4.23 -4.13; Ru 5.90 -2.12 -2.05; Ru 2.90 -4.23 -4.17; Ru 5.93 2.12 -2.02; Ru -0.08 6.31 -2.02; Ta -3.15 -3.65 4.59; Ru -0.34 6.23 2.32; Ru 5.88 -2.07 2.37; Ru -3.03 4.21 -4.20; Ta 4.90 0.18 4.54; Ru -6.04 2.08 -2.06; Ru 0.03 -6.29 2.37; N -2.17 -2.21 6.06; N 3.20 0.31 6.05; Ru -6.14 2.01 2.38; Ta -5.12 1.12 4.61; Ta 4.63 -2.73 4.57; Ta -0.82 -5.38 4.60; Ru 2.86 -2.12 -6.22; Ru 2.98 2.11 -6.20; N 0.22 -3.91 6.04; Ru 5.84 -4.23 0.01; N 2.92 -2.63 6.05; Ru 5.89 -0.02 -4.17; Ru -3.03 -2.08 -6.23; Ru 2.92 -6.34 -2.05; Ru -3.01 2.12 -6.29; Ru -3.05 6.30 -2.06; N -1.51 3.75 6.09; Ru 2.91 -6.30 2.38; Ta -5.42 -1.85 4.60; Ru -6.03 -0.01 -4.20; Ta -2.13 5.34 4.61; Ru -3.18 6.25 2.38; Ta -0.16 0.61 7.49; N -4.50 -0.47 6.10; Al 1.50 4.23 -6.22; Al 7.37 -2.13 0.06; Al -1.54 -4.19 -6.25; Al 7.40 -0.01 -2.12; Al 7.39 0.01 2.13; Al 4.42 -0.05 -6.30; Al 1.43 -6.35 -4.15; N 3.49 3.25 6.07; Al 1.41 -4.26 -6.28; Al -1.55 6.31 -4.18; N -4.17 2.49 6.04; Al 4.41 -6.39 0.06; Al -1.52 4.25 -6.32; Ta -4.87 4.04 4.54; Al -4.52 0.03 -6.34; Al -7.52 -0.02 -2.08; Al -7.59 -0.04 1.91; Ta -0.46 -2.35 7.48; Ta 2.22 -1.08 7.48; N 1.15 4.99 6.08; Ta -2.83 -0.64 7.49; Ta 2.52 1.87 7.49; Ta -2.52 2.33 7.48; Ta 0.15 3.58 7.49; N 5.62 -1.35 6.03; Ru -6.02 4.19 -4.21; Ta 1.64 -6.95 4.57; Al -1.51 -2.08 -8.10; Al 1.48 2.14 -8.10; Ta 4.39 -5.70 4.57; Ru 0.04 0.03 -8.56; N 5.90 1.59 6.04; N 2.64 -5.57 6.03; Ta 1.93 -4.03 7.46; Al 1.43 -2.12 -8.33; Al 4.35 -4.25 -6.25; Al -1.41 2.25 -8.33; Ru 5.85 2.11 -6.22; Ta 7.36 -1.48 4.57; Al -4.53 6.30 -4.16; Ru 8.82 -0.01 0.02; Al -4.54 4.17 -6.34; Al -7.52 2.09 -4.16; Ta -3.14 -3.61 7.49; Ru 5.91 -2.17 -6.28; Ru -2.78 0.11 -8.47; Ru -0.03 6.34 -6.29; Ta 4.91 0.19 7.46; N 0.53 -0.94 8.93; Ru -6.05 2.09 -6.33; N -3.88 5.45 6.04; Ru 2.91 0.02 -8.56; Ta -7.85 -0.18 4.54; N -1.19 6.70 6.04; N 5.34 -4.28 6.03; N -1.84 0.76 8.93; Ta -5.20 1.07 7.48; N 0.84 2.01 8.93; Ta -0.76 -5.30 7.48; Ta 4.63 -2.75 7.46; N -6.87 1.23 6.04; Ru 2.92 -6.39 -6.27; Ta -2.22 5.29 7.47; Ru -3.06 6.31 -6.33; N -2.14 -2.21 8.93; Al 4.34 -2.17 -8.11; Ta -5.50 -1.89 7.48; N 3.23 0.33 8.92; Ru 0.20 4.33 -8.47; Ru -0.07 -4.20 -8.56; Al -4.39 -1.97 -8.33; Al 7.33 -0.03 -6.25; Al 4.42 2.10 -8.33; Al -4.50 2.11 -8.32; N 0.24 -3.89 8.92; N 2.93 -2.61 8.91; Ta -4.90 4.03 7.44; N -1.54 3.72 8.92; Al -7.52 -0.05 -6.35; Ru -3.04 8.41 -4.20; Ru -2.94 -4.19 -8.56; Ru 2.80 -4.31 -8.58; N -4.52 -0.49 8.92; Ru -2.97 4.20 -8.62; N 3.52 3.28 8.93; N -4.22 2.48 8.90; N 8.32 -0.06 6.03; N 1.14 4.98 8.92; Ta 4.34 -5.68 7.46; Ta 1.64 -6.96 7.46; Ru 5.78 -0.09 -8.58; Ta -0.17 0.61 10.37; Al 1.35 -6.38 -8.11; Ru -5.95 -0.02 -8.62; Ta 7.32 -1.46 7.45; Al -1.52 6.33 -8.32; N 5.62 -1.33 8.90; Ta -0.46 -2.35 10.38; Ta 2.23 -1.07 10.37; Ta -2.85 -0.66 10.37; N 5.92 1.60 8.91; N 2.64 -5.55 8.90; Ta -7.89 -0.19 7.45; Ta -0.83 0.95 -10.77; Ta 2.52 1.87 10.39; Ta 1.64 -0.62 -10.76; Ta -2.54 2.31 10.36; Ta -1.07 -1.93 -10.72; Ta 0.13 3.56 10.37; N -3.92 5.43 8.89; Ta 1.92 2.29 -10.72; N -1.23 6.69 8.90; N 5.33 -4.27 8.90; Ta 1.94 -4.01 10.35; N -6.90 1.21 8.89; Ta -3.56 -0.26 -10.77; Ru -6.30 4.09 -8.53; Al -4.65 6.13 -8.38; Ta -3.15 -3.61 10.37; Ta 1.39 -3.59 -10.78; Ta 4.92 0.21 10.35; Ta -0.58 3.96 -10.77; Al -7.63 1.91 -8.38; Ta -3.16 2.70 -10.77; Ta -5.21 1.07 10.34; Ta 4.37 0.63 -10.78; Ta -0.75 -5.29 10.37; Ta 4.64 -2.73 10.36; Ta 4.07 -2.28 -10.75; Ta -2.23 5.28 10.34; N 0.53 -0.94 11.80; Ta -1.34 -4.84 -10.76; Ta -3.81 -3.26 -10.77; Ta -5.52 -1.91 10.36; N -1.89 0.72 11.78; N 0.82 2.00 11.81; Ta -4.90 4.03 10.33; N 8.32 -0.05 8.90; N -2.17 -2.22 11.81; N 3.23 0.33 11.80; Ru -3.31 8.31 -8.53; Ta -5.85 1.54 -10.79; N 2.95 -2.60 11.78; N 0.25 -3.89 11.80; N -1.59 3.72 11.77; Ta -6.15 -1.52 -10.77; Ta 4.34 -5.67 10.33; Ta -2.86 5.76 -10.79; Ta 1.65 -6.95 10.36; Ta 3.82 -5.19 -10.82; Ta 1.08 -6.50 -10.75; N -4.57 -0.50 11.77; N -4.22 2.48 11.75; N 3.51 3.28 11.80; Ta 7.32 -1.46 10.33; Ta 6.80 -0.98 -10.82; N 1.10 4.94 11.78; Ta -5.44 4.50 -10.80; Ta -7.89 -0.19 10.33; N 5.66 -1.31 11.77; N 2.67 -5.53 11.77; N 5.93 1.62 11.78; N -3.90 5.45 11.72; N -1.23 6.70 11.75; N 5.37 -4.26 11.76; N -6.88 1.23 11.72; Ta -8.42 0.29 -10.80; N 8.35 -0.04 11.76"}, "run_times": ["relaxations with the learned potential PET-MAD, which propose the guest's sites, 3 runs (128 to 284 atoms): 51 to 717 s each on 16 vCPUs (AMD EPYC).", "r²SCAN relaxation, 3 runs (128 atoms): 70 to 171 s each on 8 vCPUs (AMD EPYC, Intel Xeon).", "r²SCAN single point, with a search for lower electronic states, in the DFT code, 15 runs (128 to 284 atoms): 28 to 896 s each on one H200.", "PBEsol stresses of the perfect crystal, for its lattice, in the DFT code (2 atoms): 5 s on 16 vCPUs (AMD EPYC).", "PBEsol single point, with a search for lower electronic states, in the DFT code, 7 runs (128 to 284 atoms): 21 to 65 s each on one H200.", "RPBE stresses of the perfect crystal, for its lattice, in the DFT code (2 atoms): 5 s on 16 vCPUs (AMD EPYC).", "RPBE single point, with a search for lower electronic states, in the DFT code, 6 runs (128 to 284 atoms): 28 to 97 s each on one H200.", "RPBE single point, with a search for lower electronic states, in the DFT code (128 atoms): 24 s on one H100.", "r²SCAN relaxation, 6 runs (284 atoms): 19 to 44 s each on one H200.", "r²SCAN relaxation, 10 runs (284 atoms): 683 to 1,208 s each on 16 vCPUs (AMD EPYC, Intel Xeon).", "r²SCAN single point, with a search for lower electronic states, in the DFT code, 3 runs (128 to 432 atoms): 33 to 202 s each on one H100.", "r²SCAN relaxation (432 atoms): 12 s on one H100."]}